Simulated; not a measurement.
{"formula": "Sr2Bi2O2S3", "space_group": "C2/m", "property": "point defect", "of": {"defect": "Sn on Bi's site"}, "method": {"name": "DD-RSH-CAM supercell at one k-point, with the atoms held where r²SCAN left them after a search in PBEsol, and corrected for its size", "program": "VASP 6.6.1, with our DFT code for the band gap and the permittivities, and pydefect 0.10.1 for the correction", "known_error": "Seventeen donors' levels were 0.19 eV from measured ones on average, but the six deeper than 0.1 eV were 0.4 off and the worst 1.7."}, "notes": ["Charges from +1 to −1 were calculated, in a supercell of 54 atoms whose images lie 10.0 Å apart. There, at one mean-value k-point, away from Γ, VASP relaxed nine defect structures with PBEsol, and then, with r²SCAN, the best at each charge that the defect held. A relaxation stops, often at its first step in the second functional, once it is predicted to gain under 4 meV more in the first or 8 meV in the second, and that gain is counted. One that runs out of steps may have up to 50 meV left. The size correction (after Kumagai and Oba) uses a static permittivity of 12 to 109 by axis.", "VASP then ran DD-RSH-CAM on four of the defect's structures and on the perfect cell, with the atoms held. Those are the states that were stable in r²SCAN or might become so, and the hybrid hasn't tested any other charge. The valence-band top is the perfect cell's highest level, moved by r²SCAN's step from its k-point to the true top, and the gap of 2.3 eV is DD-RSH-CAM's by our DFT code. These values leave out spin–orbit coupling, which narrows the ground state's gap by 0.47 eV. DD-RSH-CAM's share of exact exchange falls from 100% at short range to 14% at long range, which is the inverse of the crystal's electronic permittivity, and is half way between at 0.4 Å.", "Only the nearest neighbours are listed, so longer bonds may be left out.", "In our tests on nine oxides of Zn, Cd or main-group metals, DD-RSH-CAM's gap was always wider than the measured one, by 0.7 eV on average. So this gap may be too wide, and levels may lie nearer one edge or both than is given.", "The remaining notes are on the crystal's structure and ground state.", "Without spin–orbit coupling, the gap in r²SCAN of a compound of Pb, Bi or Po can be far wider than the real one, as it is in PbTe and Bi₂Te₃.", "With spin–orbit coupling a gap in r²SCAN is usually too narrow, so it needn't be nearer the real one than the gap without."], "values": {"host_band_gap_eV": 2.27, "stable_charges": [1, -1], "transition_levels": [{"charges": "+1/-1", "above_valence_band_eV": 1.03, "below_conduction_band_eV": 1.24}]}, "structure": {"cell": {"a": 13.143, "b": 3.981, "c": 9.514, "beta": 124.19}, "sites": [["Sr", "4i", 0.0981, 0, 0.3913], ["Bi", "4i", 0.3079, 0, 0.8642], ["O", "4i", 0.313, 0, 0.6509], ["S", "2a", 0, 0, 0], ["S", "4i", 0.3705, 0, 0.2865]], "relaxed_in": "r²SCAN", "starting_structure": "a calculated one, made by putting other elements into a structure from the Materials Project or the Crystallography Open Database and relaxing it with the learned potential PET-OMat"}, "ground_state": {"method": "r²SCAN", "program": "our DFT code", "energy_above_hull_meV_per_atom": 0, "magnetic_order": "none"}, "notes_on_the_results": {"notes": ["As the Fermi level rises through the gap, the defect's charge goes from +1 to −1. (+1/−1) lies 1.03 eV above the valence-band top and 1.24 eV below the conduction-band bottom. It takes more than one electron at once (negative U), and there the charge 0 lies 0.22 eV higher.", "Counting from the valence-band top, the study from r²SCAN's energies, in HSE06's gap of 2.1 eV, has (+1/−1) at 0.81 eV. That puts (+1/−1) 1.27 eV below HSE06's conduction-band bottom.", "At a charge of −1, it has 1 O at 2.03 Å and 4 S at 2.85 to 2.99 Å, where Bi had 1 O at 2.07 Å and 4 S at 2.78 to 2.89 Å. At a charge of +1, it has 1 O at 2.00 Å and 5 S at 2.58 to 2.68 Å, where Bi had 1 O at 2.07 Å and 4 S at 2.78 to 2.89 Å, and one S atom has moved 0.9 Å towards the defect's site."]}, "run_times": {"this_property": ["Our DFT code, r²SCAN DFPT permittivity and Born charges with their ground state (9 atoms, 81 k-points, further k-points of its own for the field's response): 38 s on 16 vCPUs (AMD EPYC).", "Our DFT code, RPA@r²SCAN dielectric matrix at one q-point with its ground state (9 atoms, 3 k-points, 859 empty bands, 150 eV screening cutoff): 15 s on 16 vCPUs (AMD EPYC).", "Our DFT code, DD-RSH-CAM single point (9 atoms, 54 k-points): 35 s on 16 vCPUs (Intel Xeon).", "Our DFT code, DD-RSH-CAM's screened stand-in single point with band energies (9 atoms, 54 k-points, bands at 4 k-points): 72 s on 16 vCPUs (Intel Xeon).", "Our DFT code, r²SCAN single point (9 atoms, 48 k-points): 7 s on 4 vCPUs (AMD EPYC).", "Our DFT code, HSE06 single point with band energies (9 atoms, 54 k-points, bands at 4 k-points): 1.7 min on 16 vCPUs (Intel Xeon).", "Our DFT code, r²SCAN single point with band energies (9 atoms, 108 k-points, bands at 4 k-points): 9 s on 4 vCPUs (Intel Xeon 6975P-C).", "Our DFT code, r²SCAN DFPT Γ-point phonons, permittivity and Born charges with their ground state (9 atoms, 81 k-points, further k-points of its own for the field's response): 54 s on 16 vCPUs (AMD EPYC).", "Our DFT code, r²SCAN DFPT Γ-point phonons with their ground state (9 atoms, 300 k-points): 41 s on 16 vCPUs (AMD EPYC).", "pydefect, finite-size charge corrections, 14 runs: 1 to 2 s each on 4 vCPUs, summing to 26 s.", "Its runs, timed or not, include those on the perfect crystal, and the semilocal search for the defect's structures."]}}